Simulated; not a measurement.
{"material": "amorphous SiO₂/largely crystalline HfO₂ with an oxide layer of 50% W and 50% Yb, at 10.9×10¹⁴ cations/cm²", "family": "thinner and thicker dipole layers between amorphous silica and largely crystalline hafnia", "design": {"dopant": "Yb", "codopant": "W", "share": 50, "cations": 12}, "added_cations_1e14_per_cm2": {"W": 5.44, "Yb": 5.44}, "method": "Learned potentials made this structure. NEP89 quenched the two films, and PET-MAD relaxed them, and then, with every mass set to 25 u, melted the middle of the stack at 5000 K, held it at 3200 K for 4.5 ps, cooled it to 1400 K in 9 ps and then to 100 K, and relaxed it. r²SCAN in VASP at 420 eV (PAW, Γ point, dipole correction) then relaxed it for up to 12 steps, towards 0.12 eV/Å. Atoms tagged 0 stayed where the potentials put them, and those tagged 2 moved as one body. A threshold shift is the vacuum step of a blank, which is the same stack with a layer of HfO₂, less this stack's. The learned potential is poor for open 4f shells, so it melted Lu in place of Yb, and only the DFT relaxation tells the two apart. There Yb is trivalent, with its 4f electrons held in the core, so their levels are left out of the gap. Our DFT code has no PAW file of Eu, Gd or Yb with 4f in the core, so VASP calculated these cells. The undoped ones are our DFT code's. The blank's layer has as many cations as this one. What HSE06 adds to the blank is taken from a blank with eight. No cell was tested for whether bonds still join the silica to the hafnia.", "check_against_measurements": "At this dose the method failed its check. With La, Al and Y, mean shifts from the blank were 0.37 V off, where predicting no shift gives 0.29, though the three came out in the measured order. From the stack with no layer, which wasn't the check's zero, they were 0.20 V off. The measured values were interpolated or scaled from other doses, and the other elements and quantities are unchecked at this one. No measured shift was compared for W. No measured shift was compared for Yb.", "limits": "There is no silicon channel, gate metal or fixed charge, and the layer was put at the interface by hand. The potentials have no explicit long-range electrostatics. PET-MAD's energies favour large dipoles more than r²SCAN's do, so it probably exaggerates differences between layers. The slab's free faces can set its gap. The melt's height is fixed by an assumed volume for each oxide, which the added thickness mostly repeats.", "note": "This is one small glass. Its step scatters from glass to glass by 0.6 to 1.2 V, depending on the layer, so only the mean of many is a prediction. A state's shares are of its weight inside VASP's PAW spheres, and another division would give other shares.", "zero_of_the_shifts": "The blank only adds HfO₂ to HfO₂, which should shift nothing, yet its vacuum step lies 0.41 ± 0.05 V from that of the stack with no layer, for an unknown cause. So the zero of these shifts is unsure by about that much, and those from the blank were mostly more negative than the measured ones. This layer's mean shift is negative from the blank and positive from the stack with no layer, so the calculation doesn't show which way it moves a threshold.", "threshold_shift_of_all_cells_V": {"mean": -0.281, "standard_error": 0.092, "cells": 128, "mean_from_the_stack_with_no_layer": 0.129}, "r2SCAN": {"vacuum_step_hafnia_less_silica_eV": -1.461, "slab_gap_eV": 3.107, "highest_filled_state_shares": {"O": 0.95, "Si": 0.0, "Hf": 0.05, "W": 0.0, "Yb": 0.0}, "lowest_empty_state_shares": {"O": 0.21, "Si": 0.01, "Hf": 0.05, "W": 0.71, "Yb": 0.02}, "threshold_shift_V": -0.212, "largest_force_left_eV_per_angstrom": 0.159, "dopants": {"W": {"effective_coordination_number": 4.25, "oxygen_bond_angstrom": 1.819, "share_of_its_oxygens_on_Si": 0.22, "share_of_its_oxygens_on_Hf": 0.22}, "Yb": {"effective_coordination_number": 5.61, "oxygen_bond_angstrom": 2.224, "share_of_its_oxygens_on_Si": 0.31, "share_of_its_oxygens_on_Hf": 0.31}}, "Si_O_Si_bridges": 41, "oxygens_on_one_Si": 14, "O_O_bonds": 0}, "structure_from_the_learned_potentials": {"cell_angstrom": [10.5, 10.5, 32.0], "elements": "O O O O O Si Si O Si Si Si Si O O O O O O Si O O O Si O Si Si O Si Si O O O O O O Si O O O O Si O O O O Si Si Si O O O Si Si Si O O O O O O O Si O O O Si O O Si Si O O Hf O O O Hf Hf O O O O Hf O O Hf O O Hf O Hf O O O Hf O O O O O Hf Hf O O O O O O O Hf O O O O O O O Hf Hf Hf Hf O O O O O Hf O O Hf Hf O O Hf Hf O O Hf Hf O Hf Hf O O O O O O O W O O W O W O O O O O O Yb O O W O O O O O Yb O Yb W Yb O O Yb W O Yb O O", "tags": "000111011101001011000011101100111010001100010100101011000010011110001111122112112121112111222211122221122222211211121122211122222212112112111221111111111111111111111111111111111111111", "positions_angstrom": [[0.65, 7.372, 8.841], [7.923, 1.244, 9.07], [8.606, 9.774, 6.057], [2.708, 2.084, 13.535], [3.656, 8.491, 19.141], [7.336, 7.415, 10.089], [7.054, 9.508, 6.499], [7.171, 6.396, 11.314], [8.079, 2.852, 9.455], [6.605, 6.075, 12.771], [3.577, 5.791, 7.432], [5.907, 9.089, 16.397], [9.646, 9.429, 8.364], [1.666, 3.479, 5.505], [8.828, 8.047, 10.304], [0.365, 2.667, 7.603], [5.302, 2.103, 12.439], [2.892, 3.426, 10.933], [6.63, 6.561, 7.235], [2.725, 1.775, 7.126], [2.504, 6.864, 6.832], [7.392, 6.573, 8.679], [2.884, 4.973, 15.903], [2.154, 0.854, 11.468], [6.383, 3.162, 11.957], [6.426, 0.661, 8.807], [5.554, 0.431, 10.127], [10.279, 4.044, 11.366], [10.016, 9.482, 6.796], [9.395, 3.806, 5.732], [9.377, 3.142, 10.358], [9.482, 4.988, 12.375], [3.412, 9.424, 10.244], [0.58, 0.2, 6.613], [7.827, 2.681, 12.653], [1.262, 1.297, 7.616], [8.175, 3.65, 8.045], [7.003, 2.709, 5.806], [6.758, 3.261, 10.366], [0.816, 4.86, 10.419], [0.353, 3.848, 6.456], [1.536, 0.612, 9.045], [5.041, 6.431, 7.523], [5.992, 8.36, 10.256], [3.737, 4.37, 6.686], [4.797, 8.595, 13.569], [5.783, 1.675, 6.115], [3.136, 2.977, 6.121], [0.408, 6.941, 13.396], [4.432, 2.27, 5.388], [5.398, 10.209, 17.447], [7.929, 3.869, 6.458], [2.452, 4.973, 10.384], [1.983, 10.244, 10.326], [6.676, 9.743, 8.072], [6.801, 7.912, 6.33], [5.627, 1.62, 7.749], [6.175, 0.134, 5.673], [5.475, 7.149, 13.281], [0.434, 5.36, 7.073], [0.163, 8.031, 6.38], [10.205, 8.494, 9.564], [0.733, 9.233, 10.594], [5.989, 4.591, 12.645], [5.046, 9.685, 12.362], [0.928, 6.899, 7.286], [2.892, 5.455, 8.863], [7.207, 5.324, 6.348], [4.976, 9.547, 10.721], [2.21, 2.381, 11.999], [2.976, 6.027, 11.455], [4.351, 4.54, 16.652], [10.307, 2.495, 21.285], [1.511, 0.169, 24.599], [10.255, 8.275, 26.609], [6.888, 4.08, 22.375], [6.773, 7.883, 21.379], [3.258, 1.586, 25.083], [10.127, 6.9, 19.205], [2.611, 0.463, 18.706], [6.759, 0.216, 26.554], [3.35, 1.313, 22.945], [10.256, 6.834, 25.086], [8.496, 8.956, 20.898], [2.586, 6.239, 18.398], [8.588, 5.121, 22.514], [5.006, 7.949, 24.796], [6.769, 9.268, 22.835], [1.501, 10.318, 22.484], [1.513, 1.269, 21.12], [5.007, 9.422, 26.184], [8.518, 5.421, 24.6], [3.257, 0.217, 26.556], [8.504, 7.947, 24.798], [3.187, 2.655, 21.319], [10.193, 9.881, 18.257], [2.655, 4.592, 14.369], [6.753, 8.275, 26.612], [5.007, 2.7, 24.792], [6.759, 5.465, 26.555], [5.007, 4.172, 26.183], [1.484, 5.133, 22.544], [10.236, 6.566, 22.803], [10.26, 5.466, 26.559], [3.257, 5.467, 26.557], [3.258, 8.277, 26.61], [8.518, 0.169, 24.6], [1.51, 5.419, 24.6], [10.259, 0.215, 26.557], [10.247, 7.796, 21.093], [8.546, 1.473, 20.987], [8.508, 2.698, 24.797], [9.59, 4.695, 17.97], [1.43, 8.915, 20.872], [3.211, 6.566, 22.911], [1.507, 7.947, 24.799], [10.264, 3.929, 22.856], [3.144, 7.698, 21.138], [3.256, 6.837, 25.085], [6.755, 6.836, 25.086], [1.508, 9.422, 26.185], [4.793, 3.848, 20.936], [7.455, 8.862, 16.494], [1.482, 3.809, 20.911], [5.012, 0.173, 24.599], [10.259, 3.025, 26.607], [8.508, 9.421, 26.185], [6.756, 3.026, 26.608], [1.51, 2.698, 24.796], [1.51, 4.171, 26.184], [8.512, 10.474, 22.436], [3.26, 3.025, 26.609], [6.761, 6.558, 22.983], [5.028, 5.197, 22.444], [6.756, 1.588, 25.084], [3.381, 9.269, 22.408], [5.544, 9.404, 20.625], [8.511, 4.171, 26.184], [5.091, 0.018, 22.485], [6.667, 1.318, 22.832], [4.525, 10.385, 19.165], [10.259, 1.584, 25.083], [5.008, 5.422, 24.598], [3.204, 4.035, 22.817], [9.387, 4.312, 20.597], [3.618, 1.871, 16.15], [7.751, 6.169, 13.911], [5.014, 6.732, 21.044], [4.893, 7.82, 16.771], [0.861, 0.726, 18.199], [2.769, 6.58, 15.854], [3.243, 8.427, 13.748], [3.153, 7.66, 17.464], [8.206, 6.4, 20.914], [8.058, 1.46, 14.011], [5.32, 2.177, 18.34], [2.895, 3.142, 18.967], [4.729, 1.243, 20.751], [5.382, 9.498, 14.843], [9.645, 1.78, 14.743], [7.609, 6.756, 18.371], [9.116, 8.04, 17.464], [10.256, 4.494, 14.865], [9.59, 6.941, 15.705], [9.616, 5.979, 14.166], [0.151, 2.119, 19.064], [10.236, 1.273, 22.957], [8.053, 10.379, 13.354], [6.574, 1.628, 15.024], [0.97, 1.282, 16.552], [4.611, 1.187, 14.13], [1.856, 4.06, 16.774], [2.462, 6.554, 13.354], [8.406, 5.336, 19.147], [1.108, 2.813, 14.914], [10.232, 9.303, 22.659], [1.948, 8.816, 17.05], [1.045, 4.864, 18.99], [3.97, 2.944, 17.534], [0.699, 3.004, 12.314], [6.606, 2.642, 20.829], [7.11, 4.131, 19.263], [1.581, 6.368, 20.914]]}, "structure_after_r2SCAN": {"cell_angstrom": [10.5, 10.5, 32.0], "elements": "O O O O O Si Si O Si Si Si Si O O O O O O Si O O O Si O Si Si O Si Si O O O O O O Si O O O O Si O O O O Si Si Si O O O Si Si Si O O O O O O O Si O O O Si O O Si Si O O Hf O O O Hf Hf O O O O Hf O O Hf O O Hf O Hf O O O Hf O O O O O Hf Hf O O O O O O O Hf O O O O O O O Hf Hf Hf Hf O O O O O Hf O O Hf Hf O O Hf Hf O O Hf Hf O Hf Hf O O O O O O O W O O W O W O O O O O O Yb O O W O O O O O Yb O Yb W Yb O O Yb W O Yb O O", "tags": "000111011101001011000011101100111010001100010100101011000010011110001111122112112121112111222211122221122222211211121122211122222212112112111221111111111111111111111111111111111111111", "positions_angstrom": [[0.65, 7.372, 8.841], [7.923, 1.244, 9.07], [8.606, 9.774, 6.057], [2.792, 1.962, 13.492], [3.81, 8.288, 18.982], [7.358, 7.395, 10.089], [7.054, 9.508, 6.499], [7.194, 6.354, 11.289], [8.13, 2.842, 9.445], [6.69, 6.033, 12.763], [3.577, 5.791, 7.432], [6.082, 8.93, 16.265], [9.646, 9.429, 8.364], [1.666, 3.479, 5.505], [8.842, 8.038, 10.31], [0.365, 2.667, 7.603], [5.378, 2.07, 12.404], [2.976, 3.374, 10.896], [6.63, 6.561, 7.235], [2.725, 1.775, 7.126], [2.504, 6.864, 6.832], [7.392, 6.573, 8.679], [3.059, 4.746, 15.748], [2.274, 0.801, 11.418], [6.486, 3.118, 11.964], [6.426, 0.661, 8.807], [5.554, 0.41, 10.121], [10.355, 3.968, 11.338], [10.016, 9.482, 6.796], [9.395, 3.806, 5.732], [9.477, 3.09, 10.292], [9.476, 4.866, 12.325], [3.43, 9.364, 10.166], [0.58, 0.2, 6.613], [7.926, 2.557, 12.598], [1.262, 1.297, 7.616], [8.175, 3.65, 8.045], [7.003, 2.709, 5.806], [6.84, 3.278, 10.378], [0.91, 4.842, 10.474], [0.353, 3.848, 6.456], [1.536, 0.612, 9.045], [5.041, 6.431, 7.523], [6.015, 8.333, 10.237], [3.737, 4.37, 6.686], [4.848, 8.512, 13.513], [5.783, 1.675, 6.115], [3.136, 2.977, 6.121], [0.561, 6.756, 13.248], [4.432, 2.27, 5.388], [5.588, 10.042, 17.325], [7.929, 3.869, 6.458], [2.544, 4.933, 10.383], [2.015, 10.206, 10.287], [6.676, 9.743, 8.072], [6.801, 7.912, 6.33], [5.627, 1.62, 7.749], [6.175, 0.134, 5.673], [5.484, 7.048, 13.234], [0.434, 5.36, 7.073], [0.163, 8.031, 6.38], [10.21, 8.496, 9.567], [0.747, 9.233, 10.59], [6.136, 4.523, 12.708], [5.05, 9.629, 12.316], [0.928, 6.899, 7.286], [2.892, 5.455, 8.863], [7.207, 5.324, 6.348], [4.982, 9.505, 10.671], [2.314, 2.318, 11.961], [3.16, 5.964, 11.423], [4.538, 4.32, 16.454], [10.397, 2.284, 21.044], [1.599, -0.092, 24.326], [10.343, 8.013, 26.336], [6.991, 3.858, 22.078], [6.871, 7.66, 21.155], [3.346, 1.325, 24.809], [10.219, 6.701, 18.99], [2.773, 0.232, 18.527], [6.848, -0.045, 26.281], [3.411, 1.061, 22.692], [10.344, 6.573, 24.812], [8.588, 8.739, 20.662], [2.712, 6.034, 18.244], [8.684, 4.883, 22.25], [5.095, 7.688, 24.522], [6.876, 9.025, 22.615], [1.597, 10.082, 22.215], [1.582, 1.014, 20.837], [5.096, 9.161, 25.911], [8.607, 5.16, 24.327], [3.346, -0.044, 26.282], [8.592, 7.686, 24.525], [3.287, 2.419, 21.092], [10.367, 9.756, 18.164], [2.745, 4.411, 14.22], [6.842, 8.014, 26.339], [5.095, 2.439, 24.519], [6.847, 5.204, 26.281], [5.096, 3.911, 25.91], [1.574, 4.882, 22.292], [10.32, 6.324, 22.567], [10.348, 5.204, 26.286], [3.346, 5.206, 26.284], [3.346, 8.015, 26.337], [8.607, -0.092, 24.327], [1.598, 5.158, 24.327], [10.348, -0.046, 26.284], [10.331, 7.566, 20.886], [8.647, 1.268, 20.741], [8.596, 2.437, 24.524], [9.718, 4.498, 17.735], [1.518, 8.652, 20.659], [3.286, 6.329, 22.658], [1.595, 7.686, 24.526], [10.348, 3.685, 22.61], [3.215, 7.439, 20.9], [3.344, 6.576, 24.811], [6.843, 6.575, 24.812], [1.596, 9.161, 25.912], [4.88, 3.619, 20.698], [7.637, 8.735, 16.324], [1.597, 3.555, 20.697], [5.1, -0.088, 24.326], [10.348, 2.764, 26.334], [8.596, 9.16, 25.911], [6.844, 2.765, 26.335], [1.598, 2.436, 24.522], [1.598, 3.91, 25.911], [8.607, 10.25, 22.176], [3.348, 2.764, 26.336], [6.858, 6.311, 22.729], [5.135, 4.961, 22.185], [6.845, 1.327, 24.811], [3.498, 9.048, 22.1], [5.725, 9.21, 20.409], [8.599, 3.91, 25.911], [5.204, -0.225, 22.246], [6.769, 1.075, 22.574], [4.663, 10.16, 18.999], [10.347, 1.323, 24.81], [5.097, 5.161, 24.325], [3.306, 3.805, 22.574], [9.537, 4.145, 20.361], [3.853, 1.618, 16.074], [7.861, 6.216, 13.865], [5.108, 6.521, 20.827], [5.083, 7.648, 16.625], [1.032, 0.61, 18.066], [3.006, 6.36, 15.691], [3.296, 8.387, 13.742], [3.323, 7.449, 17.302], [8.31, 6.204, 20.681], [8.15, 1.271, 13.902], [5.597, 2.008, 18.248], [3.071, 2.869, 18.787], [4.821, 1.019, 20.552], [5.52, 9.378, 14.748], [9.747, 1.58, 14.646], [7.739, 6.596, 18.095], [9.287, 7.935, 17.322], [10.316, 4.363, 14.782], [9.8, 6.86, 15.6], [9.73, 5.878, 14.067], [0.293, 2.065, 18.849], [10.338, 1.03, 22.693], [8.116, 10.212, 13.163], [6.674, 1.446, 14.93], [1.155, 1.106, 16.391], [4.694, 1.024, 14.014], [2.011, 3.878, 16.634], [2.626, 6.449, 13.328], [8.536, 5.182, 18.901], [1.145, 2.677, 14.798], [10.321, 9.075, 22.4], [2.118, 8.595, 16.842], [1.154, 4.609, 18.772], [4.226, 2.735, 17.408], [0.784, 2.918, 12.275], [6.687, 2.419, 20.523], [7.228, 3.976, 19.05], [1.649, 6.116, 20.677]]}, "run_times": ["melt and quench of 2 cells with the learned potential PET-MAD, 64 runs (183 atoms): 2,363 to 5,221 s each on 4 vCPUs (AMD EPYC, Intel Xeon).", "r²SCAN relaxation in VASP, 128 runs (183 atoms): 1,918 to 6,652 s each on 16 vCPUs (AMD EPYC, Intel Xeon).", "HSE06 single point in VASP, 4 runs (183 atoms): 1,917 to 3,871 s each on 16 vCPUs (AMD EPYC)."]}